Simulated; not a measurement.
{"property": "binding of a point defect to a dislocation", "host": "GaP", "host_structure": "zinc-blende", "dislocation": "Lomer edge dislocation", "burgers_vector": "1/2⟨110⟩, 3.86 Å long", "line": "⟨110⟩", "glide_plane": "{001}", "core": "P core", "form": "5/7 ring (rings as seen along the line)", "defect": "Mn in place of Ga", "series": ["Substitutes for Ga, and its vacancy, at the Lomer edge dislocation (P core) in GaP, by defect", "Mn in place of Ga at the dislocations of GaP, by dislocation"], "definition": "The defect's energy in the perfect crystal less that at its best place found at the core, each over the same cell without it, so that a positive value means attraction. The defect is defined by the atoms added and removed, and may take any shape. The main value has the Fermi level at the middle of each method's own gap, and on each side the charge that HSE06 makes stable there, among those found. The cores' own bands keep their filling.", "cell": "A periodic cell of 560 atoms, 15.4 Å long along the line, has two straight dislocations of opposite sign. Each lies 19 Å from the nearest other, and the cell was strained to cancel its mean stress, except along the line. The two cores are chemically unlike, and can carry opposite charges, which shifts each one's electrostatic potential. One dislocation takes the defect.", "method": "Plane-wave PAW DFT in our DFT code, at 0 K, with no vibrations or spin–orbit coupling. Every run has a cutoff of 330 eV (the middle of its fade, and below the program's default for many elements) and Gaussian smearing of 0.01 eV. r²SCAN relaxed the structures, at its own lattice. The values in HSE06 and a dielectric-dependent r²SCAN hybrid (10.7% exact exchange, which is 1/ε∞ in r²SCAN) are single points on those. Each supercell's energy follows our DFT code's search for lower electronic states, magnetic ones included. The reference is a perfect supercell of 576 atoms with the same length along the line. Forces are under 0.02 eV/Å, at the k-point (¼, ¼, ¼). Charged cells have Kumagai and Oba's correction, with r²SCAN's static permittivity (a mean of 11.4), and the two cells are aligned by the potential at the atoms farthest from the cores. A charge counts only where our own test finds its carriers bound to the defect, and not spread through the cell or along a core. A carrier that only a hybrid's own relaxation would trap is missed.", "search": "At the core the learned potential PET-OMat made 56 relaxations, from unlike sites and from random leaps. At each charge of the main search another learned potential relaxed 36 starts. DFT relaxed 8 structures: the lowest of those and some sites picked for their strain or bonding, and at other charges its own lowest. The perfect crystal was searched likewise, with 6 in DFT.", "known_errors": "This kind of calculation missed its small check against measurements. In Si, r²SCAN binds neutral O 44% and neutral B 90% more strongly than measured, and neutral Au 53% more weakly, though measurements average over sites. A weaker check of sites, mostly against images of nitride alloys, passed with 9 of 10: in eight cases in GaN, AlN and diamond (four from one experiment) r²SCAN puts the solute on the observed side of the core, as its size alone would, and in GaN it picks the dislocation that gathers more Al, but not the one that gathers more Mg. Binding energies in other hosts, and the charge levels, are unchecked. In 15 repeats, a cell with 1.8 times the atoms changed r²SCAN's binding by 0.025 eV (3%) on average, and by up to 0.08 eV (20%) for a charged dopant in GaAs. In 5, a longer line changed it by 0.016 eV (1%) on average. In 29 random cases, two searches from different seeds, one twice as wide and neither with exchanges of atoms, gave main values within 0.05 eV in 25. For a vacancy and an interstitial in SiC they differed by 0.6 and 0.7 eV (19 and 66%). In 6 cases the energy at some charge differed by over 0.1 eV, so the other charges and the levels are less sure. On 67 bindings in 14 semiconductors, r²SCAN in VASP differed by 0.024 eV (2%) on average, and at most by 0.18 eV (43%), for Cu in InP. That leaves out five in which VASP ended in another spin state, and those in which it gave no value. In 58 tests of r²SCAN, PBEsol and RPBE on small cells, these settings gave forces within 0.5% of those at 600 eV with the default cores.", "doubts": ["A charged defect's binding here includes the electrostatic potential of a charged line, which depends on the distance to the other core, and in a real crystal on its screening.", "Some of these results are doubtful; see the notes after them."], "charge": {"at_the_core": -1, "in_the_perfect_crystal": -1}, "binding_energy_eV": {"r²SCAN": 1.1, "HSE06": 1.19, "dielectric-dependent r²SCAN hybrid": 1.21}, "agreement": "All find attraction. They span 0.11 eV, or 9% of their mean size.", "by_charge": {"+2": {"r²SCAN at the core": "not calculated", "r²SCAN in the perfect crystal": "4 P at 2.36 Å, 2.0 μB, and metastable, as freeing carriers to a band gains 0.14 eV"}, "+1": {"r²SCAN at the core": "not calculated", "r²SCAN in the perfect crystal": "4 P at 2.36–2.37 Å, 3.0 μB"}, "0": {"r²SCAN at the core": "4 P at 2.28–2.40 Å, 4.0 μB, and metastable, as freeing carriers to a band gains 0.36 eV", "r²SCAN in the perfect crystal": "4 P at 2.38 Å, 4.0 μB"}, "−1": {"r²SCAN at the core": "4 P at 2.48–2.58 Å, 5.0 μB", "r²SCAN in the perfect crystal": "4 P at 2.40 Å, 5.0 μB", "binding_eV": {"r²SCAN": 1.1, "HSE06": 1.19}}, "−2": {"r²SCAN at the core": "not calculated", "r²SCAN in the perfect crystal": "leaves electrons in a band"}}, "charge_levels": {"about": "Transitions between the charges that count, in eV above the perfect crystal's valence edge, so with no shallow, hydrogen-like ones. HSE06 has only the charges that r²SCAN makes stable, or nearly so, in or near its gap, at the core or in the crystal. The core's are given only within the window in which the clean core stays neutral, as judged by the clean array's bands and by opening a bond to trap two carriers.", "r²SCAN": {"crystal's_gap": 1.85, "in_the_perfect_crystal": {"+1/0": 0.01, "0/−1": 0.26}, "window": [0.34, 1.14], "at_the_core": "none found", "binding_eV_with_the_Fermi_level_at_the_window's_ends": [1.1, 1.1]}, "HSE06": {"crystal's_gap": 2.23, "in_the_perfect_crystal": {"0/−1": 0.23}, "window": [0.37, 1.59], "at_the_core": "none found", "binding_eV_with_the_Fermi_level_at_the_window's_ends": [1.19, 1.19]}}, "by_place": {"about": "r²SCAN's binding at each unlike place that it relaxed, with the charge 0 there and in the perfect crystal. It leaves out 2 where the defect didn't hold that charge or the other dislocation changed, which may be lower. ", "columns": ["x from the core's middle (Å)", "y", "the clean site's volume (% over the crystal's)", "nearest atoms", "binding (eV)"], "rows": [[-1.8, 2.1, -6.3, "4 P at 2.28–2.40 Å", 0.48], [9.5, 7.3, 0.0, "4 P at 2.37–2.40 Å", 0.25, "between the dislocations"], [0.0, 5.1, -8.8, "4 P at 2.27–2.28 Å", 0.11]]}, "structures_in_r²SCAN": {"about": "Of the main states. Atoms are given in Å from the guest, with z along the line, and at the core y normal to {001}. The crystal's nearest neighbours are 2.36 Å apart. A Löwdin charge depends on its basis, and suits only a comparison of the two places.", "clean_core": {"period_ang": 3.86, "in_7.71_ang_of_line": {"rings_of_3_4_5_or_7_atoms": {"5": 4, "7": 4}, "atoms_without_their_four_usual_neighbours": {"P bonded to 3 Ga and 1 P": 4}}, "shortest_and_longest_bonds_ang": {"Ga–P": [2.26, 2.55], "P–P": [2.24, 2.24]}, "least_and_greatest_bond_angle_deg": [94, 128]}, "at_the_core": {"ang_from_the_core's_middle": 3.4, "side": "away from the extra half-plane (stretched)", "clean_site's_Voronoi_volume_percent_over_the_crystal's": 18.0, "clean_site's_neighbours": {"P": 4}, "electron's_potential_energy_at_the_clean_site_over_the_far_atoms'_eV": -0.71, "nearest_atoms": "4 P at 2.48–2.58 Å", "ang_off_its_site": 0.11, "host_atoms_that_moved_over_0.3_bonds": 0, "Lowdin_charge_e": 1.11, "moment_added_to_the_cell_muB": 5.0, "guest's_Hirshfeld_moment_muB": 4.47, "charge_correction_eV": 0.06, "atoms": ["Mn 0.00 0.00 0.00", "P 0.00 -1.57 1.92", "P 0.00 -1.56 -1.92", "P 2.27 1.23 0.00", "P -2.27 1.23 0.00", "Ga 0.00 -0.15 3.83", "Ga 0.00 -0.15 -3.83", "Ga 1.94 -3.00 1.94", "Ga -1.94 -3.00 1.94", "Ga 1.94 -3.00 -1.94", "Ga -1.94 -3.00 -1.94", "Ga 2.61 2.55 1.91", "Ga 2.61 2.55 -1.91", "Ga -2.62 2.55 1.91", "Ga -2.62 2.55 -1.91", "Ga 4.15 -0.23 0.00", "Ga -4.15 -0.23 0.00"]}, "in_the_perfect_crystal": {"nearest_atoms": "4 P at 2.40 Å", "ang_off_its_site": 0.0, "host_atoms_that_moved_over_0.3_bonds": 0, "Lowdin_charge_e": 1.06, "moment_added_to_the_cell_muB": 5.0, "guest's_Hirshfeld_moment_muB": 4.25, "charge_correction_eV": 0.06, "atoms": ["Mn 0.00 0.00 0.00", "P 1.13 -0.80 -1.95", "P 1.13 -0.80 1.95", "P 0.00 2.40 0.00", "P -2.26 -0.80 0.00", "Ga 0.02 -0.02 -3.85", "Ga 0.02 -0.02 3.85", "Ga -3.35 -0.02 -1.91", "Ga -1.10 3.16 -1.91", "Ga -3.34 -0.02 1.91", "Ga -1.10 3.16 1.91", "Ga 2.21 3.16 0.00", "Ga -2.24 -3.13 0.00", "Ga 3.33 -0.02 -1.94", "Ga 1.13 -3.13 -1.94", "Ga 3.33 -0.02 1.94", "Ga 1.13 -3.13 1.94"]}}, "notes_on_the_results": {"doubts": ["So whatever happens over about 5 Å from a core may owe more to the cell than to a lone dislocation."]}, "run_times": ["r²SCAN relaxation of the host alone in the dipole's cell, with a search for lower electronic states, in our DFT code (560 atoms): 37 s on one H200.", "a search of a defect's sites and shapes, with the learned potential PET-OMat, 2 runs (560 to 576 atoms): 99 to 119 s each on 16 vCPUs (Intel Xeon).", "r²SCAN relaxation of the defect in the dipole's cell, with a search for lower electronic states, in our DFT code, 8 runs (560 atoms): 98 to 112 s each on one H100.", "relaxations with a learned potential, and not DFT, 9 runs (560 to 576 atoms): 4 to 7 s each on one shared H100.", "HSE06 single point of the defect in the dipole's cell, with a search for lower electronic states, in our DFT code, 2 runs (560 atoms): 155 to 216 s each on one H100.", "HSE06 single point of the host alone in the dipole's cell, with a search for lower electronic states, in our DFT code (560 atoms): 84 s on one H200.", "r²SCAN relaxation of carriers that the clean core traps, in the dipole's cell, with a search for lower electronic states, in our DFT code, 2 runs (560 atoms): 68 to 69 s each on one H200.", "dielectric-dependent r²SCAN hybrid single point of the defect in the dipole's cell, with a search for lower electronic states, in our DFT code (560 atoms): 254 s on one H100.", "dielectric-dependent r²SCAN hybrid single point of the host alone in the dipole's cell, with a search for lower electronic states, in our DFT code (560 atoms): 104 s on one H200.", "r²SCAN relaxation of the host alone in the perfect supercell, with a search for lower electronic states, in our DFT code (576 atoms): 35 s on one H200.", "r²SCAN relaxation of the defect in the perfect supercell, with a search for lower electronic states, in our DFT code, 2 runs (576 atoms): 87 to 110 s each on one H100.", "r²SCAN relaxation of the defect in the perfect supercell, with a search for lower electronic states, in our DFT code, 4 runs (576 atoms): 66 to 100 s each on one H200.", "HSE06 single point of the defect in the perfect supercell, with a search for lower electronic states, in our DFT code, 4 runs (576 atoms): 196 to 309 s each on one H200.", "HSE06 single point of the host alone in the perfect supercell, with a search for lower electronic states, in our DFT code (576 atoms): 79 s on one H200.", "dielectric-dependent r²SCAN hybrid single point of the defect in the perfect supercell, with a search for lower electronic states, in our DFT code (576 atoms): 192 s on one H200.", "dielectric-dependent r²SCAN hybrid single point of the host alone in the perfect supercell, with a search for lower electronic states, in our DFT code (576 atoms): 112 s on one H200."]}